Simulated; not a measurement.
{"formula": "Pd6Ag5Au", "space_group": "Cmmm", "property": "optical response and colour of a metal", "method": {"name": "r²SCAN", "program": "dft", "known_error": "In our tests on 21 metals, its reflectance near 633 nm missed the measured one by 4 percentage points in the median, but by 19 to 28 in copper, TiN and AuAl₂, and in an earlier test by 38 in VN."}, "notes": ["The spectrum is that of independent particles, without local fields or spin–orbit coupling. The free electrons' damping isn't calculated, but taken as 0.1 eV. The transitions between bands are smeared by 0.1 eV, and their lifetimes, which would smooth peaks and dips, are left out.", "A reflectance is a flat surface's at normal incidence, and the colour is that of its mirror reflection in daylight. They and ε are means over polarisations. The film is free-standing and has that mean ε, and the sunlight is AM1.5G. The sphere is far smaller than the wavelength, and a value for a range is a mean over photon energy.", "r²SCAN puts the filled d bands of Ag too high, so any transitions from them begin too low, in a true metal by some tenths of an eV.", "The lowest plasmon is taken as the first energy at which ε₁ rises through zero with an ε₂ under 2, or under 5 if that zero is sharp."], "caution": "The crystal's structure or ground state is in some doubt; see the notes after the results.", "structure": {"cell": {"a": 3.992, "b": 11.963, "c": 8.053}, "sites": [["Pd", "4k", 0, 0, 0.25], ["Pd", "8n", 0, 0.3336, 0.2498], ["Ag", "2b", 0.5, 0, 0], ["Ag", "4i", 0, 0.1669, 0], ["Ag", "4j", 0, 0.167, 0.5], ["Au", "2c", 0.5, 0, 0.5]], "relaxed_in": "r²SCAN", "starting_structure": "a calculated one from the Alexandria database"}, "values": {"unscreened_plasma_energy_of_free_electrons_eV": 6.16, "least_unscreened_plasma_energy_over_polarisations_eV": 5.85, "polarisation_of_plasmon_and_onset": "none, as they are those of the mean ε", "lowest_plasmon_eV": null, "interband_onset_eV": null, "reflectance_percent": {"450 nm": 49, "550 nm": 55, "633 nm": 58, "650 nm": 59}, "permittivity_at_633_nm": {"ε1": -6.1, "ε2": 14}, "interband_ε2": {"0.5 eV": 16, "0.75 eV": 15, "1 eV": 19, "1.25 eV": 18, "1.5 eV": 16, "2 eV": 13, "3 eV": 10, "5 eV": 4.6}, "plasmonic_quality_−ε1/ε2_at_633_nm": 0.44, "colour_CIELAB": {"L*": 79, "a*": 1, "b*": 5, "C*": 5}, "sunlight_absorbed_by_an_opaque_piece_percent": 35, "daylight_through_a_10_nm_film_percent": 32, "width_of_hyperbolic_range_eV": 0.0, "absorption_of_a_small_sphere_in_water_um2_per_um3": {"400 to 700 nm": 22, "700 to 1350 nm": 5.9}, "mean_interband_ε2_from_800_to_2500_nm": 17}, "ground_state": {"method": "r²SCAN", "program": "dft", "energy_above_hull_meV_per_atom": 15, "magnetic_order": "none"}, "notes_on_the_results": {"notes": ["The free electrons' plasma energy is 6.16 eV (6.3 along a, 6.3 along b and 5.8 along c). The mean ε₁ first rises through zero at 6.89 eV, but with an ε₂ of 2.6 that is too damped to count as a plasmon. With such a loss a zero counts only if its width is under a fifth of its energy, and this one's width is more than that energy. The mean ε has no plasmon up to 24 eV.", "Up to 8 eV, the mean ε₂ of the transitions between bands has a local peak of 19 at 1.1 eV. It is already over 1 at 0.3 eV, the lowest energy that is looked at, so no onset is given.", "The absorption of a small sphere of it in water has no strong, clear peak between 0.5 and 5 eV, but rises to 98 μm² per μm³ by 5 eV. The sphere's plasmon needs ε₁ near −3.5 and a small ε₂.", "The remaining notes are on the crystal's structure and ground state.", "Another structure of this formula, one from OQMD in space group C2/m, lies 13 meV per atom below the crystal."]}, "run_times": {"this_property": ["r²SCAN single point with independent-particle optics (12 atoms, 324 k-points, 201 bands, k·p interpolation between the k-points): 7.0 min on 4 vCPUs (Intel Xeon)."]}}